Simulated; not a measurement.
{"formula": "C10H26Cl2N6NiO8", "space_group": "P-1", "property": "electric field gradients and quadrupole couplings", "method": {"name": "r²SCAN+rVV10", "program": "our DFT code", "known_error": "In our tests on 74 crystals, none a known magnet or with a U, 83 quadrupole couplings lay typically 10% from the measured ones, but small ones can be far off, and in four salts with nearly degenerate d orbitals Fe's Mössbauer splittings were mostly 1.6 to 3 times too large."}, "notes": ["The gradients are for atoms at rest. Vzz is the tensor's principal value of largest size. A coupling is the size of eQVzz/h, for the isotope's tabulated quadrupole moment Q (Stone, IAEA, INDC(NDS)-0833, 2021). A site's number counts its element's sites in the structure's order.", "The gradient at Ni is less sure than the known error says. In our repeats of gradients over 0.3 × 10²¹ V/m² that passed our other checks, our DFT code's and VASP's sizes differed by over a quarter at 17 of 48 sites of Ni and 12 of 44 of Ir, against 4% of all others.", "The gradients are those of the magnetic state, whose order, uneven filling of the orbitals or slight distortion can give a site a gradient or an asymmetry that the structure's symmetry forbids. Where it makes a site's atoms differ, the largest is given. An NQR line leaves out the hyperfine field of that order, which would split it.", "Our tests had no ²H, and no ¹⁴N in a molecule. Where water or a CH₃, NH₃ or NH₄ group turns, a measured coupling is an average, and can be far smaller.", "The remaining notes are on the crystal's structure and ground state.", "Without a U, the gap in r²SCAN+rVV10 of a compound with moments on an open d shell can be several times too narrow.", "r²SCAN+rVV10 can choose the wrong magnetic order, or give one to a crystal that really has none."], "caution": "Some of these results are doubtful; see the notes after them.", "values": {"sites": {"N1": {"Vzz_1e21_V_per_m2": -5.79, "asymmetry": 1.0, "isotope": "14N", "quadrupole_coupling_size_MHz": 2.86, "highest_NQR_line_MHz": 2.86}, "N2": {"Vzz_1e21_V_per_m2": -6.22, "asymmetry": 0.06, "isotope": "14N", "quadrupole_coupling_size_MHz": 3.07, "highest_NQR_line_MHz": 2.35}, "N3": {"Vzz_1e21_V_per_m2": -7.02, "asymmetry": 0.3, "isotope": "14N", "quadrupole_coupling_size_MHz": 3.47, "highest_NQR_line_MHz": 2.86}, "H1": {"Vzz_1e21_V_per_m2": 2.76, "asymmetry": 0.08, "isotope": "2H", "quadrupole_coupling_size_MHz": 0.19, "highest_NQR_line_MHz": 0.147}, "H2": {"Vzz_1e21_V_per_m2": 2.9, "asymmetry": 0.15, "isotope": "2H", "quadrupole_coupling_size_MHz": 0.2, "highest_NQR_line_MHz": 0.158}, "H3": {"Vzz_1e21_V_per_m2": 2.7, "asymmetry": 0.18, "isotope": "2H", "quadrupole_coupling_size_MHz": 0.187, "highest_NQR_line_MHz": 0.148}, "H4": {"Vzz_1e21_V_per_m2": 3.63, "asymmetry": 0.1, "isotope": "2H", "quadrupole_coupling_size_MHz": 0.251, "highest_NQR_line_MHz": 0.195}, "H5": {"Vzz_1e21_V_per_m2": 3.83, "asymmetry": 0.11, "isotope": "2H", "quadrupole_coupling_size_MHz": 0.264, "highest_NQR_line_MHz": 0.206}, "H6": {"Vzz_1e21_V_per_m2": 3.7, "asymmetry": 0.11, "isotope": "2H", "quadrupole_coupling_size_MHz": 0.256, "highest_NQR_line_MHz": 0.199}, "H7": {"Vzz_1e21_V_per_m2": 2.94, "asymmetry": 0.1, "isotope": "2H", "quadrupole_coupling_size_MHz": 0.203, "highest_NQR_line_MHz": 0.157}, "H8": {"Vzz_1e21_V_per_m2": 2.73, "asymmetry": 0.07, "isotope": "2H", "quadrupole_coupling_size_MHz": 0.189, "highest_NQR_line_MHz": 0.145}, "H9": {"Vzz_1e21_V_per_m2": 2.76, "asymmetry": 0.1, "isotope": "2H", "quadrupole_coupling_size_MHz": 0.191, "highest_NQR_line_MHz": 0.148}, "H10": {"Vzz_1e21_V_per_m2": 3.52, "asymmetry": 0.12, "isotope": "2H", "quadrupole_coupling_size_MHz": 0.243, "highest_NQR_line_MHz": 0.19}, "H11": {"Vzz_1e21_V_per_m2": 2.74, "asymmetry": 0.08, "isotope": "2H", "quadrupole_coupling_size_MHz": 0.189, "highest_NQR_line_MHz": 0.146}, "H12": {"Vzz_1e21_V_per_m2": 3.29, "asymmetry": 0.18, "isotope": "2H", "quadrupole_coupling_size_MHz": 0.227, "highest_NQR_line_MHz": 0.181}, "H13": {"Vzz_1e21_V_per_m2": 3.3, "asymmetry": 0.18, "isotope": "2H", "quadrupole_coupling_size_MHz": 0.228, "highest_NQR_line_MHz": 0.181}, "Ni": {"Vzz_1e21_V_per_m2": 0.61, "asymmetry": 0.92, "isotope": "61Ni", "quadrupole_coupling_size_MHz": 2.38, "highest_NQR_line_MHz": 1.35}, "C1": {"Vzz_1e21_V_per_m2": -3.71, "asymmetry": 0.78}, "C2": {"Vzz_1e21_V_per_m2": 2.18, "asymmetry": 0.82}, "C3": {"Vzz_1e21_V_per_m2": -0.84, "asymmetry": 0.98}, "C4": {"Vzz_1e21_V_per_m2": 3.29, "asymmetry": 0.53}, "C5": {"Vzz_1e21_V_per_m2": 3.87, "asymmetry": 0.08}, "O1": {"Vzz_1e21_V_per_m2": -12.6, "asymmetry": 0.78, "isotope": "17O", "quadrupole_coupling_size_MHz": 7.79, "highest_NQR_line_MHz": 2.14}, "O2": {"Vzz_1e21_V_per_m2": -13.5, "asymmetry": 0.74, "isotope": "17O", "quadrupole_coupling_size_MHz": 8.34, "highest_NQR_line_MHz": 2.3}, "O3": {"Vzz_1e21_V_per_m2": -12.2, "asymmetry": 0.86, "isotope": "17O", "quadrupole_coupling_size_MHz": 7.55, "highest_NQR_line_MHz": 2.04}, "O4": {"Vzz_1e21_V_per_m2": -13.6, "asymmetry": 0.73, "isotope": "17O", "quadrupole_coupling_size_MHz": 8.41, "highest_NQR_line_MHz": 2.32}, "Cl": {"Vzz_1e21_V_per_m2": 2.08, "asymmetry": 0.92, "Vzz_axis": "at 35° to the line to its nearest atom, an H", "isotope": "35Cl", "quadrupole_coupling_size_MHz": 4.1, "highest_NQR_line_MHz": 2.32}}}, "structure": {"cell": {"a": 7.427, "b": 7.403, "c": 10.11, "alpha": 103.79, "beta": 93.61, "gamma": 116.92}, "sites": [["N", "2i", 0.1183, 0.8514, 0.6105], ["N", "2i", 0.1214, 0.3291, 0.6023], ["N", "2i", 0.436, 0.8714, 0.6287], ["H", "2i", 0.0392, 0.4745, 0.7712], ["H", "2i", 0.1091, -0.001, 0.2488], ["H", "2i", 0.1341, 0.8651, 0.7836], ["H", "2i", 0.1486, 0.8356, 0.1392], ["H", "2i", 0.2378, 0.8397, 0.9186], ["H", "2i", 0.2785, 0.3974, 0.0719], ["H", "2i", 0.3069, 0.6365, 0.359], ["H", "2i", 0.3339, 0.2512, 0.6835], ["H", "2i", 0.3332, 0.4801, 0.7883], ["H", "2i", 0.386, 0.2628, 0.0238], ["H", "2i", 0.4451, 0.4931, 0.6383], ["H", "2i", 0.4779, 0.9777, 0.7248], ["H", "2i", 0.4546, 0.1583, 0.4109], ["Ni", "1a", 0, 0, 0], ["C", "2i", 0.0128, 0.6183, 0.3372], ["C", "2i", 0.0691, 0.2131, 0.4628], ["C", "2i", 0.2012, 0.6788, 0.4092], ["C", "2i", 0.2529, 0.8022, 0.5502], ["C", "2i", 0.3218, 0.3922, 0.6825], ["O", "2i", 0.0504, 0.8881, 0.1571], ["O", "2i", 0.1161, 0.8382, 0.8754], ["O", "2i", 0.1993, 0.1729, 0.4094], ["O", "2i", 0.2817, 0.2686, 0.0767], ["Cl", "2i", 0.3677, 0.732, 0.0742]], "relaxed_in": "r²SCAN+rVV10", "starting_structure": "a measured one from the Crystallography Open Database"}, "ground_state": {"method": "r²SCAN+rVV10", "program": "our DFT code", "energy_above_hull_meV_per_atom": 104, "magnetic_order": "ferromagnetic", "kind_of_order_is_decided_in_this_method": false}, "notes_on_the_results": {"notes": ["By Löwdin's projections, Cl's p orbital along the axis of Vzz holds 1.84 electrons, and the two across it 1.91 each on average. These counts move charge from anions to cations, so they compare only between sites with like neighbours, and to about 0.03 electron. In our tests an imbalance of under 0.2 electron followed the gradient poorly.", "Where the asymmetry is near 1, Vzz's sign and axis say little.", "The remaining notes are on the crystal's structure and ground state.", "Its volume ends 6% smaller than in the measured structure from which it began. The calculation leaves out thermal and zero-point expansion.", "The magnetic order is undecided, since the lowest states are too close to rank with confidence. The spins lie 7.4 Å or more apart and hardly couple, so they would be paramagnetic at all but the lowest temperatures."]}, "run_times": {"this_property": ["Our DFT code, r²SCAN+rVV10 single point with electric field gradients (53 atoms, 90 k-points, spin-polarised): 72 s on 16 vCPUs (AMD EPYC).", "Our DFT code, r²SCAN+rVV10 single point (53 atoms, 90 k-points, spin-polarised): 95 s on 16 vCPUs (AMD EPYC).", "Together these used 45 vCPU-minutes."]}}